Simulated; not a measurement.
{"formula": "CaFeAl4", "space_group": "Pmma", "property": "Bader charges", "method": {"name": "r²SCAN, with Bader's analysis of the density", "program": "our DFT code", "known_error": "In our tests on over 100 crystals, our DFT code's and VASP's mean charges of an element differed by 0.01 e in the median, and by about 0.3 e at most, in perchlorates, where our DFT code's match a calculation with all the electrons."}, "notes": ["Sites are numbered by element in the order of the structure's list, and are given only where an element's atoms differ by 0.05 e or more.", "A Bader charge is not an oxidation state: in a salt it's usually smaller, and in an alloy it also counts how the atoms share the space.", "Our own script averages the atoms' charges, and gives any maximum of the density on a bond between two like atoms of a non-metal or metalloid to those atoms.", "Electrons between the atoms, as in an electride, count as an atom's unless the density has a maximum there.", "The remaining notes are on the crystal's structure and ground state.", "r²SCAN puts the magnetic metals Cr, Fe and Co too low in energy beside many of their compounds, so one that has been made can seem unstable, most of all where that element is among its competing phases.", "r²SCAN can give a metal moments that are too large, or that the real one lacks, and can choose the wrong order."], "values": {"mean_charges_e": {"Ca": 1.3, "Fe": -3.97, "Al": 0.67}, "charges_of_unlike_sites_e": {"Al1": 1.3, "Al2": 0.52, "Al3": 0.42}, "mean_basin_volumes_Å3": {"Ca": 14.0, "Fe": 31.4, "Al": 15.3}}, "structure": {"cell": {"a": 7.865, "b": 3.877, "c": 6.998}, "sites": [["Ca", "2e", 0.25, 0, 0.3883], ["Fe", "2e", 0.25, 0, 0.8165], ["Al", "2a", 0, 0, 0], ["Al", "2f", 0.25, 0.5, 0.0491], ["Al", "4j", 0.0665, 0.5, 0.7048]], "relaxed_in": "r²SCAN", "starting_structure": "a calculated one from the Alexandria database"}, "ground_state": {"method": "r²SCAN", "program": "our DFT code", "energy_above_hull_meV_per_atom": 49, "magnetic_order": "antiferromagnetic"}, "run_times": {"this_property": ["Our DFT code, r²SCAN single point with Bader charges (24 atoms, 220 k-points, spin-polarised): 59 s on 16 vCPUs (AMD EPYC)."]}}